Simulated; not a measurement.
{"formula": "SbF5", "space_group": "C2/c", "property": "electric field gradients and quadrupole couplings", "method": {"name": "r²SCAN+rVV10", "program": "dft", "known_error": "In our tests on 74 crystals, 83 quadrupole couplings of various elements lay typically 10% from the measured ones, and within 25% four times in five, though small ones can be far off."}, "notes": ["The gradients are for atoms at rest. Vzz is the tensor's principal value of largest size. A coupling is the size of eQVzz/h, for the isotope's tabulated quadrupole moment Q (Stone, IAEA, INDC(NDS)-0833, 2021). A site's number counts its element's sites in the structure's order.", "Spin–orbit coupling is left out, which can move the gradients at and beside Sb. In our tests it moved some heavy elements' by next to nothing, and Bi's in Bi₂Se₃ by over half.", "The remaining notes are on the crystal's structure and ground state.", "The gap of a halide in r²SCAN+rVV10 is typically 25 to 35% too narrow, by our tests."], "caution": "The crystal's structure or ground state is in some doubt; see the notes after the results.", "structure": {"cell": {"a": 9.496, "b": 4.89, "c": 7.557, "beta": 113.87}, "sites": [["Sb", "4a", 0, 0, 0], ["F", "4e", 0, 0.1543, 0.25], ["F", "8f", 0.0925, 0.314, 0.959], ["F", "8f", 0.1924, 0.1523, 0.6382]], "relaxed_in": "r²SCAN+rVV10", "starting_structure": "a calculated one from the Materials Project"}, "values": {"sites": {"Sb": {"Vzz_1e21_V_per_m2": 33.3, "asymmetry": 0.01, "Vzz_axis": "towards a neighbouring F", "isotope": "121Sb", "quadrupole_coupling_size_MHz": 438, "highest_NQR_line_MHz": 131}, "F1": {"Vzz_1e21_V_per_m2": 16.6, "asymmetry": 0.31}, "F2": {"Vzz_1e21_V_per_m2": 18.2, "asymmetry": 0.15}, "F3": {"Vzz_1e21_V_per_m2": 18.4, "asymmetry": 0.14}}}, "ground_state": {"method": "r²SCAN+rVV10", "program": "dft", "energy_above_hull_meV_per_atom": 0, "magnetic_order": "none"}, "notes_on_the_results": {"notes": ["Among the atoms of Sb, Vzz lies along 2 different directions.", "By Löwdin's projections, Sb's p orbital along the axis of Vzz holds 0.48 electrons, and the two across it 0.48 each on average. These counts move charge from anions to cations, so they compare only between sites with like neighbours, and to about 0.03 electron. In our tests an imbalance of under 0.2 electron followed the gradient poorly.", "The remaining notes are on the crystal's structure and ground state.", "The crystal's relaxation moved far from the starting structure."]}, "run_times": {"this_property": ["r²SCAN+rVV10 single point with electric field gradients (12 atoms, 240 k-points): 8 s on 16 vCPUs (AMD EPYC).", "r²SCAN+rVV10 single point (12 atoms, 240 k-points): 8 s on 16 vCPUs (AMD EPYC).", "Together these used 4.3 vCPU-minutes."]}}